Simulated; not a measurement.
{"formula": "Na2Ce(CO3)(PO4)", "space_group": "P2_1/m", "property": "Bader charges", "method": {"name": "r²SCAN+U (U = 1 eV on Ce), with Bader's analysis of the density", "program": "our DFT code", "known_error": "In our tests on over 100 crystals, our DFT code's and VASP's mean charges of an element differed by 0.01 e in the median, and by about 0.3 e at most, in perchlorates, where our DFT code's match a calculation with all the electrons."}, "notes": ["Sites are numbered by element in the order of the structure's list, and are given only where an element's atoms differ by 0.05 e or more.", "A Bader charge is not an oxidation state: in a salt it's usually smaller, and in an alloy it also counts how the atoms share the space.", "Our own script averages the atoms' charges, and gives any maximum of the density on a bond between two like atoms of a non-metal or metalloid to those atoms.", "The remaining notes are on the crystal's structure and ground state.", "In our tests on UO₂, CeO₂ and CeF₃, the gap in r²SCAN+U was about 1 to 3 eV too narrow (against the measured gaps in Chen and Kaltsoyannis, J. Phys. Chem. C 126, 11426, 2022; Lukens et al., Chemical Science, 2023; and Itoh et al., Journal of Luminescence, 2009).", "r²SCAN+U can choose the wrong magnetic order, or give one to a crystal that really has none."], "caution": "The crystal's structure or ground state is in some doubt; see the notes after the results.", "values": {"mean_charges_e": {"Na": 0.91, "Ce": 2.22, "C": 2.36, "P": 3.85, "O": -1.46}, "charges_of_unlike_sites_e": {"O1": -1.32, "O2": -1.35, "O3": -1.58, "O4": -1.31, "O5": -1.56, "O6": -1.56}, "mean_basin_volumes_Å3": {"Na": 9.2, "Ce": 18.0, "C": 3.5, "P": 2.8, "O": 17.1}}, "structure": {"cell": {"a": 5.188, "b": 7.07, "c": 9.396, "beta": 89.35}, "sites": [["Na", "4f", 0.257, 0.0079, 0.1974], ["Ce", "2e", 0.2103, 0.25, 0.5979], ["C", "2e", 0.2337, 0.25, 0.904], ["P", "2e", 0.7175, 0.25, 0.4031], ["O", "2e", 0.0139, 0.25, 0.839], ["O", "2e", 0.2522, 0.25, 0.0368], ["O", "2e", 0.4349, 0.25, 0.3564], ["O", "2e", 0.4372, 0.25, 0.82], ["O", "2e", 0.7113, 0.25, 0.5694], ["O", "4f", 0.1315, 0.5742, 0.6458]], "relaxed_in": "r²SCAN+U (U = 1 eV on Ce)", "starting_structure": "a calculated one from the Materials Project"}, "ground_state": {"method": "r²SCAN+U", "program": "our DFT code", "energy_above_hull_meV_per_atom": 56, "magnetic_order": "ferromagnetic", "kind_of_order_is_decided_in_this_method": false}, "notes_on_the_results": {"notes": ["The basins leave out 6% of the cell, where the density is under 0.001 electrons per bohr³.", "The remaining notes are on the crystal's structure and ground state.", "The magnetic order is undecided, since the lowest states are too close to rank with confidence."]}, "run_times": {"this_property": ["Our DFT code, r²SCAN+U single point with Bader charges (24 atoms, 126 k-points, spin-polarised): 98 s on 16 vCPUs (Intel Xeon)."]}}